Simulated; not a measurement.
{"formula": "NbRhAs", "space_group": "Pnma", "property": "electric field gradients and quadrupole couplings", "method": {"name": "r²SCAN", "program": "dft", "known_error": "In our tests on 74 crystals, 83 quadrupole couplings of various elements lay typically 10% from the measured ones, and within 25% four times in five, though small ones can be far off."}, "notes": ["The gradients are for atoms at rest. Vzz is the tensor's principal value of largest size. A coupling is the size of eQVzz/h, for the isotope's tabulated quadrupole moment Q (Stone, IAEA, INDC(NDS)-0833, 2021)."], "caution": "Some of these results are doubtful; see the notes after them.", "structure": {"cell": {"a": 6.464, "b": 3.883, "c": 7.367}, "sites": [["Nb", "4c", 0.0306, 0.25, 0.1671], ["Rh", "4c", 0.1493, 0.25, 0.5605], ["As", "4c", 0.2653, 0.25, 0.8731]], "relaxed_in": "r²SCAN", "starting_structure": "a calculated one, made by putting other elements into a structure from the Materials Project or the Crystallography Open Database and relaxing it with the learned potential PET-OMat"}, "values": {"sites": {"Nb": {"Vzz_1e21_V_per_m2": -3.94, "asymmetry": 0.4, "isotope": "93Nb", "quadrupole_coupling_size_MHz": 30.5, "highest_NQR_line_MHz": 5.02}, "Rh": {"Vzz_1e21_V_per_m2": 2.17, "asymmetry": 0.25}, "As": {"Vzz_1e21_V_per_m2": 2.79, "asymmetry": 0.64, "Vzz_axis": "at 34° to its shortest bond (to Rh)", "isotope": "75As", "quadrupole_coupling_size_MHz": 21.0, "highest_NQR_line_MHz": 11.2}}}, "ground_state": {"method": "r²SCAN", "program": "dft", "energy_above_hull_meV_per_atom": 19, "magnetic_order": "none"}, "notes_on_the_results": {"notes": ["By Löwdin's projections, As's p orbital along the axis of Vzz holds 1.18 electrons, and the two across it 1.21 each on average. These counts move charge from anions to cations, so they compare only between sites with like neighbours, and to about 0.03 electron. In our tests an imbalance of under 0.2 electron followed the gradient poorly.", "At Nb and Rh, a coarser mesh of k-points may change the gradient by up to a quarter, or by 0.04 × 10²¹ V/m² where it is small."]}, "run_times": {"this_property": ["r²SCAN single point with electric field gradients (12 atoms, 1,008 k-points): 15 s on 16 vCPUs (AMD EPYC).", "r²SCAN single point with electric field gradients (12 atoms, 480 k-points): 26 s on 4 vCPUs (AMD EPYC).", "r²SCAN single point (12 atoms, 480 k-points): 50 s on 4 vCPUs (AMD EPYC).", "Together these used 9.1 vCPU-minutes."]}}